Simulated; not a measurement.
{"material": "amorphous SiO₂/largely crystalline HfO₂ with an oxide layer of 75% Yb and 25% Ta", "family": "dipole layers between amorphous silica and largely crystalline hafnia", "design": {"dopant": "Yb", "codopant": "Ta", "share": 25}, "added_cations_1e14_per_cm2": {"Ta": 1.81, "Yb": 5.44}, "method": "Learned potentials made this structure. NEP89 quenched the two films, and PET-MAD relaxed them, and then, with every mass set to 25 u, melted the middle of the stack at 5000 K, held it at 3200 K for 4.5 ps, cooled it to 1400 K in 9 ps and then to 100 K, and relaxed it. r²SCAN in VASP at 420 eV (PAW, Γ point, dipole correction) then relaxed it for up to 12 steps, towards 0.12 eV/Å. Atoms tagged 0 stayed where the potentials put them, and those tagged 2 moved as one body. A threshold shift is the vacuum step of a blank, which is the same stack with a layer of HfO₂, less this stack's. The learned potential is poor for open 4f shells, so it melted Lu in place of Yb, and only the DFT relaxation tells the two apart. There Yb is trivalent, with its 4f electrons held in the core, so their levels are left out of the gap. Our DFT code has no PAW file of Eu, Gd or Yb with 4f in the core, so VASP calculated these cells. The undoped ones are our DFT code's.", "check_against_measurements": "This method missed its check: for six elements, differences between mean shifts were 0.32 V off, where 0.25 was allowed and predicting no change gives 0.44. That supports a large change's direction, and not its size. The other quantities are unchecked. No measured shift was compared for Yb.", "limits": "There is no silicon channel, gate metal or fixed charge, and the layer was put at the interface by hand. The potentials have no explicit long-range electrostatics. PET-MAD's energies favour large dipoles more than r²SCAN's do, so it probably exaggerates differences between layers. The slab's free faces can set its gap. The melt's height is fixed by an assumed volume for each oxide, which the added thickness mostly repeats.", "note": "This is one small glass. Its step scatters from glass to glass by 0.6 to 1.2 V, depending on the layer, so only the mean of many is a prediction. A state's shares are of its weight inside VASP's PAW spheres, and another division would give other shares.", "zero_of_the_shifts": "The blank only adds HfO₂ to HfO₂, which should shift nothing, yet its vacuum step lies 0.26 ± 0.05 V from that of the stack with no layer, for an unknown cause. So the zero of these shifts is unsure by about that much, and those from the blank were mostly more negative than the measured ones.", "threshold_shift_of_all_cells_V": {"mean": 0.003, "standard_error": 0.075, "cells": 128, "mean_from_the_stack_with_no_layer": 0.268}, "r2SCAN": {"vacuum_step_hafnia_less_silica_eV": -0.536, "slab_gap_eV": 3.936, "highest_filled_state_shares": {"O": 0.88, "Si": 0.0, "Hf": 0.04, "Ta": 0.0, "Yb": 0.08}, "lowest_empty_state_shares": {"O": 0.19, "Si": 0.0, "Hf": 0.16, "Ta": 0.63, "Yb": 0.02}, "threshold_shift_V": -1.293, "largest_force_left_eV_per_angstrom": 0.266, "dopants": {"Ta": {"effective_coordination_number": 4.67, "oxygen_bond_angstrom": 1.914, "share_of_its_oxygens_on_Si": 0.3, "share_of_its_oxygens_on_Hf": 0.6}, "Yb": {"effective_coordination_number": 4.98, "oxygen_bond_angstrom": 2.199, "share_of_its_oxygens_on_Si": 0.39, "share_of_its_oxygens_on_Hf": 0.57}}, "Si_O_Si_bridges": 41, "oxygens_on_one_Si": 13, "O_O_bonds": 0}, "structure_from_the_learned_potentials": {"cell_angstrom": [10.5, 10.5, 29.0], "elements": "O O Si O O Si O O O O Si Si O Si O O Si Si Si O Si O O O Si Si O O O O Si Si O O O O Si O O O O O Si O Si Si O Si O O O O Si O O O O O O O O Si O Si Si Si O O Si O O O O O Hf O O O O O O Hf Hf Hf Hf O Hf Hf O O O O O O O Hf O Hf O O O O O O Hf O Hf Hf O O Hf O Hf O O O O O Hf Hf Hf O O Hf O O O Hf O O O Hf Hf O O Hf O O O O Hf Hf O O O O O Ta O O O Yb O O O O O Yb Yb O Yb Yb O Yb Ta O", "tags": "1001110011011110011100101001010001101000000101000011000101100111111101012112212121111221111122222121122112221122212211111111222211122122121122221111111111111111111111", "positions_angstrom": [[2.298, 3.529, 11.892], [4.109, 6.675, 7.265], [1.584, 4.051, 7.789], [7.304, 1.475, 10.45], [6.697, 3.91, 10.736], [2.862, 3.591, 10.405], [2.352, 7.379, 5.512], [8.678, 5.124, 7.406], [3.252, 2.062, 9.934], [8.88, 3.385, 9.482], [1.629, 8.667, 6.233], [2.066, 4.626, 13.115], [9.344, 8.877, 12.53], [1.447, 9.458, 9.14], [7.162, 10.379, 12.542], [1.655, 8.47, 7.859], [7.398, 9.168, 8.322], [6.713, 6.292, 12.577], [6.956, 10.492, 10.944], [2.383, 1.695, 14.246], [3.836, 0.393, 6.09], [2.869, 3.189, 7.321], [3.019, 7.65, 14.414], [0.127, 3.354, 7.624], [2.559, 7.618, 12.871], [7.943, 5.652, 6.042], [7.91, 9.407, 5.222], [0.447, 9.063, 10.3], [6.96, 10.434, 7.401], [3.0, 9.901, 9.913], [5.672, 6.67, 7.685], [6.789, 10.482, 5.781], [5.194, 10.15, 5.54], [1.44, 0.496, 8.552], [3.698, 8.188, 11.812], [5.534, 3.272, 6.447], [0.211, 9.484, 11.931], [0.074, 8.82, 5.745], [6.182, 8.06, 8.381], [6.534, 6.389, 6.354], [7.602, 4.289, 5.169], [2.514, 9.981, 5.838], [3.943, 3.288, 6.091], [5.4, 10.052, 10.628], [9.007, 8.393, 5.947], [4.017, 9.686, 11.338], [3.984, 0.674, 7.696], [2.973, 6.073, 6.259], [8.116, 2.613, 7.072], [3.692, 1.853, 5.336], [5.079, 2.201, 13.731], [1.771, 4.208, 9.388], [9.042, 3.619, 7.92], [3.614, 4.779, 5.437], [7.008, 1.477, 5.136], [6.473, 5.051, 13.626], [8.846, 6.849, 5.395], [2.079, 6.132, 12.443], [3.222, 4.542, 14.193], [8.65, 8.45, 7.546], [5.913, 5.393, 8.653], [2.99, 0.87, 8.941], [8.815, 2.987, 12.094], [7.976, 2.919, 10.744], [3.857, 1.132, 13.858], [5.676, 5.011, 10.217], [0.571, 4.18, 13.604], [4.175, 4.473, 10.315], [7.038, 2.917, 5.906], [7.762, 9.554, 9.848], [1.665, 5.462, 7.01], [3.699, 0.249, 12.479], [0.466, 6.046, 23.857], [8.948, 4.801, 18.054], [0.121, 6.111, 18.427], [8.106, 7.787, 21.849], [5.385, 0.792, 22.044], [9.43, 6.116, 20.222], [8.15, 2.536, 23.803], [6.82, 2.806, 19.271], [0.46, 2.546, 23.862], [5.365, 9.506, 18.591], [2.773, 7.585, 19.796], [8.079, 4.27, 19.783], [2.379, 0.92, 16.3], [0.458, 9.549, 23.864], [6.858, 4.287, 23.43], [7.935, 7.841, 19.691], [7.557, 9.966, 15.078], [6.442, 0.611, 18.16], [0.845, 4.127, 17.529], [4.076, 2.253, 20.02], [8.106, 4.285, 21.845], [8.15, 9.532, 23.809], [5.385, 4.292, 22.04], [1.608, 7.797, 23.435], [0.135, 0.794, 22.046], [2.867, 0.776, 19.745], [2.856, 7.803, 21.848], [1.351, 0.814, 18.544], [9.08, 1.007, 17.94], [8.106, 0.784, 21.85], [5.385, 7.795, 22.042], [9.241, 9.588, 19.984], [2.448, 7.69, 16.283], [0.133, 7.797, 22.048], [4.27, 2.542, 22.33], [6.856, 7.787, 23.433], [0.3, 0.545, 12.146], [3.831, 9.471, 20.135], [1.606, 0.797, 23.438], [8.155, 6.031, 23.804], [9.521, 2.541, 22.332], [9.186, 2.558, 20.235], [5.709, 2.54, 23.857], [2.901, 9.548, 23.808], [3.226, 2.73, 17.018], [1.653, 9.51, 16.529], [5.213, 2.302, 18.046], [8.105, 6.269, 16.509], [5.272, 6.204, 18.308], [6.04, 2.666, 16.255], [6.492, 7.938, 18.037], [7.988, 0.906, 19.584], [2.856, 4.295, 21.844], [2.906, 6.047, 23.799], [2.904, 2.55, 23.806], [9.523, 6.041, 22.331], [1.366, 8.682, 12.718], [0.815, 6.736, 16.626], [6.211, 5.65, 16.556], [9.519, 9.544, 22.335], [6.855, 0.787, 23.435], [6.692, 9.488, 20.073], [5.712, 6.04, 23.854], [4.273, 6.044, 22.326], [4.565, 4.29, 18.465], [0.135, 4.292, 22.046], [3.947, 0.483, 17.992], [1.008, 8.06, 19.039], [1.611, 4.294, 23.433], [4.269, 9.544, 22.333], [5.708, 9.54, 23.861], [2.856, 0.801, 21.851], [6.337, 7.754, 13.245], [5.814, 6.264, 11.218], [4.335, 6.396, 20.162], [7.881, 8.748, 13.74], [4.086, 0.265, 15.228], [2.049, 5.691, 19.146], [6.885, 5.96, 19.55], [9.586, 2.897, 16.7], [8.786, 2.372, 14.68], [3.843, 7.907, 17.978], [8.479, 7.472, 15.0], [9.077, 7.541, 17.97], [3.431, 5.732, 16.639], [0.256, 1.98, 13.674], [6.921, 1.403, 14.635], [8.947, 4.803, 15.596], [10.442, 9.776, 18.061], [8.921, 4.609, 13.489], [8.295, 6.249, 12.332], [5.098, 4.247, 14.991], [2.695, 4.438, 17.725], [0.549, 1.608, 15.874]]}, "structure_after_r2SCAN": {"cell_angstrom": [10.5, 10.5, 29.0], "elements": "O O Si O O Si O O O O Si Si O Si O O Si Si Si O Si O O O Si Si O O O O Si Si O O O O Si O O O O O Si O Si Si O Si O O O O Si O O O O O O O O Si O Si Si Si O O Si O O O O O Hf O O O O O O Hf Hf Hf Hf O Hf Hf O O O O O O O Hf O Hf O O O O O O Hf O Hf Hf O O Hf O Hf O O O O O Hf Hf Hf O O Hf O O O Hf O O O Hf Hf O O Hf O O O O Hf Hf O O O O O Ta O O O Yb O O O O O Yb Yb O Yb Yb O Yb Ta O", "tags": "1001110011011110011100101001010001101000000101000011000101100111111101012112212121111221111122222121122112221122212211111111222211122122121122221111111111111111111111", "positions_angstrom": [[2.278, 3.492, 11.869], [4.109, 6.675, 7.265], [1.584, 4.051, 7.789], [7.189, 1.482, 10.361], [6.662, 3.918, 10.72], [2.856, 3.589, 10.391], [2.352, 7.379, 5.512], [8.678, 5.124, 7.406], [3.26, 2.074, 9.9], [8.852, 3.368, 9.473], [1.629, 8.667, 6.233], [2.027, 4.612, 13.066], [9.347, 8.94, 12.51], [1.437, 9.46, 9.128], [7.149, 10.42, 12.484], [1.655, 8.47, 7.859], [7.398, 9.168, 8.322], [6.716, 6.339, 12.501], [6.937, 10.488, 10.888], [2.419, 1.668, 14.105], [3.836, 0.393, 6.09], [2.869, 3.189, 7.321], [3.101, 7.627, 14.285], [0.127, 3.354, 7.624], [2.56, 7.579, 12.775], [7.943, 5.652, 6.042], [7.91, 9.407, 5.222], [0.439, 9.038, 10.272], [6.96, 10.434, 7.401], [2.996, 9.898, 9.868], [5.672, 6.67, 7.685], [6.789, 10.482, 5.781], [5.194, 10.15, 5.54], [1.425, 0.503, 8.54], [3.666, 8.134, 11.683], [5.534, 3.272, 6.447], [0.23, 9.474, 11.892], [0.074, 8.82, 5.745], [6.182, 8.06, 8.381], [6.534, 6.389, 6.354], [7.602, 4.289, 5.169], [2.514, 9.981, 5.838], [3.943, 3.288, 6.091], [5.42, 9.954, 10.543], [9.007, 8.393, 5.947], [4.031, 9.63, 11.254], [3.984, 0.674, 7.696], [2.973, 6.073, 6.259], [8.116, 2.613, 7.072], [3.692, 1.853, 5.336], [5.088, 2.249, 13.573], [1.758, 4.207, 9.385], [9.042, 3.619, 7.92], [3.614, 4.779, 5.437], [7.008, 1.477, 5.136], [6.459, 5.075, 13.511], [8.846, 6.849, 5.395], [2.051, 6.1, 12.36], [3.166, 4.532, 14.157], [8.65, 8.45, 7.546], [5.913, 5.393, 8.653], [2.978, 0.874, 8.928], [8.733, 2.917, 12.053], [7.904, 2.893, 10.697], [3.906, 1.141, 13.715], [5.65, 5.026, 10.208], [0.522, 4.176, 13.519], [4.146, 4.504, 10.314], [7.038, 2.917, 5.906], [7.806, 9.57, 9.83], [1.665, 5.462, 7.01], [3.736, 0.221, 12.368], [0.527, 6.116, 23.607], [9.032, 4.85, 17.862], [0.198, 6.162, 18.232], [8.167, 7.857, 21.598], [5.446, 0.861, 21.793], [9.488, 6.182, 19.998], [8.211, 2.605, 23.553], [6.889, 2.863, 19.063], [0.521, 2.616, 23.612], [5.435, 9.563, 18.371], [2.841, 7.665, 19.567], [8.13, 4.324, 19.561], [2.466, 0.943, 16.149], [0.52, 9.618, 23.613], [6.919, 4.356, 23.18], [7.996, 7.9, 19.464], [7.564, 10.016, 15.032], [6.496, 0.681, 17.989], [0.919, 4.164, 17.392], [4.106, 2.33, 19.782], [8.167, 4.354, 21.595], [8.211, 9.602, 23.558], [5.446, 4.361, 21.79], [1.669, 7.867, 23.184], [0.196, 0.864, 21.796], [2.93, 0.828, 19.521], [2.917, 7.872, 21.597], [1.428, 0.839, 18.317], [9.137, 1.037, 17.744], [8.167, 0.853, 21.6], [5.446, 7.864, 21.792], [9.3, 9.643, 19.754], [2.49, 7.72, 16.128], [0.194, 7.866, 21.797], [4.331, 2.612, 22.079], [6.917, 7.857, 23.183], [0.379, 0.535, 12.072], [3.914, 9.542, 19.915], [1.667, 0.866, 23.187], [8.216, 6.101, 23.553], [9.582, 2.611, 22.082], [9.253, 2.623, 19.994], [5.77, 2.61, 23.607], [2.962, 9.618, 23.558], [3.315, 2.78, 16.809], [1.705, 9.541, 16.308], [5.28, 2.356, 17.858], [8.128, 6.27, 16.392], [5.314, 6.274, 18.087], [6.092, 2.722, 16.075], [6.552, 7.987, 17.811], [8.05, 0.964, 19.37], [2.918, 4.364, 21.594], [2.968, 6.116, 23.548], [2.965, 2.619, 23.556], [9.584, 6.11, 22.081], [1.362, 8.641, 12.679], [0.864, 6.767, 16.443], [6.24, 5.67, 16.367], [9.58, 9.613, 22.084], [6.916, 0.856, 23.184], [6.75, 9.526, 19.846], [5.774, 6.11, 23.604], [4.334, 6.113, 22.076], [4.663, 4.344, 18.276], [0.196, 4.361, 21.796], [4.01, 0.54, 17.787], [1.084, 8.128, 18.814], [1.672, 4.364, 23.182], [4.33, 9.614, 22.083], [5.769, 9.609, 23.611], [2.917, 0.87, 21.601], [6.324, 7.79, 13.186], [5.808, 6.314, 11.153], [4.398, 6.47, 19.928], [7.872, 8.781, 13.7], [4.177, 0.287, 15.082], [2.108, 5.778, 18.966], [6.962, 6.012, 19.28], [9.652, 2.922, 16.582], [8.837, 2.368, 14.614], [3.901, 7.988, 17.763], [8.512, 7.494, 14.91], [9.147, 7.583, 17.774], [3.5, 5.792, 16.513], [0.284, 1.975, 13.594], [6.962, 1.437, 14.471], [8.933, 4.814, 15.451], [10.506, 9.824, 17.836], [8.876, 4.591, 13.384], [8.295, 6.28, 12.244], [5.088, 4.285, 14.886], [2.775, 4.465, 17.588], [0.623, 1.641, 15.762]]}, "run_times": ["melt and quench of 2 cells with the learned potential PET-MAD, 64 runs (166 atoms): 2,061 to 5,567 s each on 4 vCPUs (AMD EPYC, Intel Xeon).", "r²SCAN relaxation in VASP, 128 runs (166 atoms): 935 to 7,889 s each on 16 vCPUs (AMD EPYC, Intel Xeon).", "HSE06 single point in VASP, 4 runs (166 atoms): 1,552 to 1,945 s each on 16 vCPUs (AMD EPYC)."]}